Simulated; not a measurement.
{"formula": "Cs2MnCl5", "space_group": "I4mm", "property": "relaxed structure and formation energy", "method": {"name": "r²SCAN+U+rVV10 (U = 1.7 eV on Mn)", "program": "dft", "known_error": "On oxides and halides with a U in our tests, it missed measured formation enthalpies by 0.03 eV per atom and volumes by 2% on average. Its competing phases and elements may have used any of our builds. Put on one zero, their energies agreed within 0.13 meV per atom in nine of ten, but about one magnetic run in fifty ended in another state."}, "notes": ["A learned potential took the relaxation's first steps, and DFT finished it. No distortion of lower symmetry was looked for, except any that an order of spins or orbitals brings, so the crystal may be unstable against one.", "The hull is built from a list of measured and predicted phases of these elements, in the same method. Most of those were relaxed by a learned potential and then loosely by DFT, which in a few left the potential's cell as it was.", "The energies of the metals with a U, and of O₂, F₂ and Cl₂, each have a shift that is fitted to measured formation enthalpies.", "A label such as Cl1 counts that element's sites, in the structure's order.", "The formation energy is relative to bcc Cs, Mn's fitted energy and Cl₂'s fitted energy.", "In our tests on five chlorides and bromides, the gap in r²SCAN with a U was up to 1.5 eV too narrow.", "r²SCAN+U+rVV10 can choose the wrong magnetic order, or give one to a crystal that really has none."], "caution": "Some of these results are doubtful; see the notes after them.", "structure": {"cell": {"a": 7.249, "c": 9.93}, "sites": [["Cs", "4b", 0, 0.5, 0], ["Mn", "2a", 0, 0, 0.2176], ["Cl", "2a", 0, 0, 0.9787], ["Cl", "8c", 0.2219, 0.2219, 0.254]], "relaxed_in": "r²SCAN+U+rVV10 (U = 1.7 eV on Mn)", "before_relaxation": {"source": "a calculated one from the Alexandria database", "space_group": "I4mm", "cell": {"a": 7.551, "c": 10.1}, "sites": [["Cs", "4b", 0, 0.5, 0], ["Mn", "2a", 0, 0, 0.2187], ["Cl", "2a", 0, 0, 0.9848], ["Cl", "8c", 0.2125, 0.2125, 0.2559]]}}, "values": {"formation_energy_eV_per_atom": -1.84, "energy_above_hull_meV_per_atom": 25, "band_gap_eV": 0.92, "gap_is_direct": false, "least_direct_gap_eV": 1.2, "density_g_per_cm3": 3.17, "volume_Å3_per_atom": 32.61, "magnetic_order": "ferromagnetic", "kind_of_order_is_decided_in_this_method": true, "net_moment_μB_per_formula_unit": 4.0, "dimensions_of_bonding": 3, "is_polar": true, "nearest_neighbours_Å": {"Mn–Cl": 2.3, "Cs–Cl": 3.55}, "neighbours": {"Cs": "10 Cl (4 at 3.55, 4 at 3.61 and 2 at 3.63 Å)", "Mn": "5 Cl (4 at 2.30 and 1 at 2.37 Å) [MnCl₅ square pyramid]", "Cl1": "1 Mn at 2.37 Å and 4 Cs at 3.63 Å", "Cl2": "1 Mn at 2.30 Å and 4 Cs (2 at 3.55 and 2 at 3.61 Å)"}, "lowest_mixture_of_other_formulas": [{"formula": "Cs2MnCl6", "space_group": "Fm-3m", "share_of_atoms": 0.562, "formation_energy_eV_per_atom": -1.705, "structure_is_from": "the Materials Project"}, {"formula": "Cs2MnCl4", "space_group": "I4/mmm", "share_of_atoms": 0.438, "formation_energy_eV_per_atom": -2.071, "structure_is_from": "the Materials Project"}], "energy_above_that_mixture_meV_per_atom": 25}, "notes_on_the_results": {"notes": ["Another structure of this formula, one from our own calculations in space group P4/mmm, lies 22 meV per atom below the crystal. That structure has a formation energy of −1.861 eV per atom and 32.3 Å³ per atom, and is listed with 8 atoms in its primitive cell. On its own mesh of k-points, that structure's gap is 1.3 eV in r²SCAN+U+rVV10 (a full calculation may find another magnetic order, and a gap that differs by about 1 eV).", "The relaxed crystal is itself among the listed phases, one from Alexandria.", "Occupations of the d shells' natural orbitals, out of 1 for each spin, with U = 1.7 eV on Mn: Mn, majority 1.00 × 3, 0.99, 0.61 and minority 0.25, 0.14, 0.07 × 3.", "The electrons with a U may settle in several states, and this is the lowest that a search found in this cell.", "The band gap is indirect, from Γ to the zone-boundary point k = (0.5, 0.5, 0.5). Both edges of the gap belong to the majority spin. The least direct gap within one spin lies at a point near k = (0.17, 0.17, 0). Here k is in the reciprocal axes of the conventional cell."]}, "run_times": {"relaxation_and_ground_state": ["The learned potential PET-OMat, first guess at the structure, which DFT may not use (8 atoms): 9 s on 4 vCPUs (Intel Xeon).", "r²SCAN+U+rVV10 single point, 11 runs (spin-polarised): from 12 s (8 atoms, 3×3×3 k-mesh, light settings) to 71 s (8 atoms, 256 k-points) on 4 vCPUs (Intel Xeon), summing to 5.3 min.", "r²SCAN+U+rVV10 single point, 4 runs (spin-polarised): from 12 s (16 atoms, 32 k-points, light settings) to 1.9 min (32 atoms, 64 k-points) on 16 vCPUs (Intel Xeon), summing to 3.0 min.", "r²SCAN+U+rVV10 search for the lowest filling of the orbitals, 2 runs (8 atoms, 2×2×2 k-mesh, spin-polarised, light settings): 17 to 21 s each on 4 vCPUs (Intel Xeon).", "r²SCAN+U+rVV10 relaxation, 2 runs (8 atoms, spin-polarised): 10 s (75 k-points, 2 steps) and 26 s (45 k-points, 7 steps) on 16 vCPUs (Intel Xeon).", "r²SCAN+U+rVV10 single point with band energies, 2 runs (8 atoms, 256 k-points, spin-polarised): 16 s (bands at 30 k-points) and 25 s (bands at 61 k-points) on 16 vCPUs (Intel Xeon).", "Together these used 94 vCPU-minutes."]}}